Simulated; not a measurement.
{"formula": "Rb2NaLaCl6", "space_group": "P2_1/c", "property": "band gap", "method": {"name": "HSE06, without phonons or spin–orbit coupling, but for the values that name the coupling", "program": "dft"}, "notes": ["Coordinates of k are in the reciprocal axes of the conventional cell."], "structure": {"cell": {"a": 7.394, "b": 7.763, "c": 12.912, "beta": 124.16}, "sites": [["Rb", "4e", 0.2277, 0.0668, 0.7492], ["Na", "2a", 0, 0, 0], ["La", "2d", 0.5, 0, 0.5], ["Cl", "4e", 0.1502, 0.1994, 0.4552], ["Cl", "4e", 0.2596, 0.701, 0.456], ["Cl", "4e", 0.335, 0.0202, 0.2475]], "relaxed_in": "r²SCAN+rVV10", "starting_structure": "a calculated one from the Alexandria database"}, "values": {"band_gap_eV": 6.81, "gap_type": "indirect", "valence_top_at": "zone-boundary point k = (0.5, 0.5, −0.5)", "conduction_bottom_at": "Γ", "least_direct_gap_eV": 6.85, "least_direct_gap_at": "zone-boundary point k = (0.5, 0, 0)", "band_gap_with_spin_orbit_eV": 6.75}, "ground_state": {"method": "r²SCAN+rVV10", "program": "dft", "energy_above_hull_meV_per_atom": 43, "band_gap_eV": 5.42, "magnetic_order": "none"}, "notes_on_the_results": {"notes": ["The gap with spin–orbit coupling is HSE06's, less the 0.06 eV that the coupling takes from the gap in r²SCAN on this structure."], "on_the_method": {"known_error": "In our tests on 19 halides to which it gave over 6 eV, HSE06 was 2 eV narrower than the measured gap on average."}}, "run_times": {"this_property": ["HSE06 single point with band energies (20 atoms, 8 k-points, bands at 5 k-points): 64 s on 16 vCPUs (Intel Xeon).", "r²SCAN single point (20 atoms, 18 k-points): 13 s on 4 vCPUs (Intel Xeon).", "r²SCAN single point (20 atoms, 72 k-points): 14 s on 16 vCPUs (Intel Xeon).", "r²SCAN single point with band energies, 2 runs (20 atoms, 18 k-points): 18 s (bands at 21 k-points) and 22 s (bands at 54 k-points) on 16 vCPUs (Intel Xeon).", "r²SCAN+SOC single point with band energies (20 atoms, 18 k-points, with a search for the band edges over many further k-points): 45 s on 16 vCPUs (Intel Xeon).", "Together these used 44 vCPU-minutes.", "Of these, the runs added for a study of the band edges with spin–orbit coupling (methods run: r²SCAN, r²SCAN+SOC) used 27 vCPU-minutes.", "A calculation may also rest on runs that weren't added for it."]}}